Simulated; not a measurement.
{"series": "exchange with a surface group, as the face changes (reaction: BH₃(g) + Cl* → BH₂* + HCl(g); crystal: Si; cover of the other sites: Cl; at a surface Si atom)", "what_changes": "the face", "about": "These values are gathered from the members' own records, and the series may have further members that aren't given here. A pair of members is compared in the methods that have both. The methods disagree on it if two put it in opposite orders, each by more than any stated margin, and it's otherwise too close to tell if one is within that margin. Signs are counted likewise. A percentage is null where the mean size is within the margin. Agreement between methods doesn't show that they're right.", "quantities": [{"quantity": "the reaction energy, in eV", "methods_and_checks": ["Plane-wave PAW DFT on slabs in the DFT code, with no zero-point terms. A learned potential proposed the structures, r²SCAN+rVV10 converged them, and any other method is a single point on those. This sort of step hasn't been checked against measurements. Where 17 of our saddles' energies from the gas were set against experiments, mostly for small molecules on silicon and metals, r²SCAN+rVV10 was off by 0.38 eV on average (70% of their mean size), and too low in 16. On the same structures the error was 0.30 eV (55%) in rev-vdW-DF2, 0.28 eV (51%) in RPBE. RPBE has no dispersion term, so can put a state that dispersion binds, as it does a large adsorbed molecule, far too high. The methods' agreement is therefore also counted without it."], "members": [{"member": "(110)", "r²SCAN+rVV10": 0.34, "HSE06-D3(BJ)": 0.32, "rev-vdW-DF2": 0.24, "RPBE": 0.19, "ωB97M-V": 0.46}, {"member": "(111)", "r²SCAN+rVV10": 0.68, "HSE06-D3(BJ)": 0.65, "rev-vdW-DF2": 0.62, "RPBE": 0.57}], "agreement": {"margin": 0.03, "all methods but RPBE": {"on_each_member's_sign": {"agree": 2, "disagree": 0}, "on_each_pair's_order": {"agree": 1, "disagree": 0}}, "all methods": {"on_each_member's_sign": {"agree": 2, "disagree": 0}, "on_each_pair's_order": {"agree": 1, "disagree": 0}}, "HSE06-D3(BJ) against r²SCAN+rVV10": {"on_each_member's_sign": {"agree": 2, "disagree": 0}, "on_each_pair's_order": {"agree": 1, "disagree": 0}, "mean_difference": -0.025, "mean_absolute_difference_as_percent_of_the_mean_size": 4.9, "mean_absolute_difference_in_changes_between_members_as_percent_of_their_mean_size": 2.9}, "rev-vdW-DF2 against r²SCAN+rVV10": {"on_each_member's_sign": {"agree": 2, "disagree": 0}, "on_each_pair's_order": {"agree": 1, "disagree": 0}, "mean_difference": -0.08, "mean_absolute_difference_as_percent_of_the_mean_size": 15.7, "mean_absolute_difference_in_changes_between_members_as_percent_of_their_mean_size": 11.8}, "RPBE against r²SCAN+rVV10": {"on_each_member's_sign": {"agree": 2, "disagree": 0}, "on_each_pair's_order": {"agree": 1, "disagree": 0}, "mean_difference": -0.13, "mean_absolute_difference_as_percent_of_the_mean_size": 25.5, "mean_absolute_difference_in_changes_between_members_as_percent_of_their_mean_size": 11.8}}}]}